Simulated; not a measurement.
{"material": "amorphous SiO₂/largely crystalline HfO₂ with an oxide layer of 75% Na and 25% Li", "family": "dipole layers between amorphous silica and largely crystalline hafnia", "design": {"dopant": "Li", "codopant": "Na", "share": 75}, "added_cations_1e14_per_cm2": {"Li": 1.81, "Na": 5.44}, "method": "Learned potentials made this structure. NEP89 quenched the two films, and PET-MAD relaxed them, and then, with every mass set to 25 u, melted the middle of the stack at 5000 K, held it at 3200 K for 4.5 ps, cooled it to 1400 K in 9 ps and then to 100 K, and relaxed it. r²SCAN at 500 eV (PAW, Γ point, dipole correction) then relaxed it for up to 12 steps, towards 0.12 eV/Å. Atoms tagged 0 stayed where the potentials put them, and those tagged 2 moved as one body. The undoped stacks' and crystalline oxides' values were calculated beforehand in the DFT code, with the same PAW files. A threshold shift is the vacuum step of a blank, which is the same stack with a layer of HfO₂, less this stack's.", "check_against_measurements": "This method missed its check: for six elements, differences between mean shifts were 0.32 V off, where 0.25 was allowed and predicting no change gives 0.44. That supports a large change's direction, and not its size. The other quantities are unchecked. No measured shift was compared for Li. No measured shift was compared for Na.", "limits": "There is no silicon channel, gate metal or fixed charge, and the layer was put at the interface by hand. The potentials have no explicit long-range electrostatics. PET-MAD's energies favour large dipoles more than r²SCAN's do, so it probably exaggerates differences between layers. The slab's free faces can set its gap. The melt's height is fixed by an assumed volume for each oxide, which the added thickness mostly repeats.", "note": "This is one small glass. Its step scatters from glass to glass by 0.6 to 1.2 V, depending on the layer, so only the mean of many is a prediction. A state's shares are as the DFT code divides it among the atoms, and another division would give other shares.", "zero_of_the_shifts": "The blank only adds HfO₂ to HfO₂, which should shift nothing, yet its vacuum step lies 0.26 ± 0.05 V from that of the stack with no layer, for an unknown cause. So the zero of these shifts is unsure by about that much, and those from the blank were mostly more negative than the measured ones.", "threshold_shift_of_all_cells_V": {"mean": -1.454, "standard_error": 0.088, "cells": 125, "mean_from_the_stack_with_no_layer": -1.189}, "r2SCAN": {"vacuum_step_hafnia_less_silica_eV": 1.363, "slab_gap_eV": 3.723, "highest_filled_state_shares": {"Si": 0.0, "O": 0.94, "Hf": 0.05, "Na": 0.0, "Li": 0.0}, "lowest_empty_state_shares": {"Si": 0.27, "O": 0.65, "Hf": 0.01, "Na": 0.07, "Li": 0.0}, "threshold_shift_V": -1.759, "largest_force_left_eV_per_angstrom": 0.289, "dopants": {"Li": {"effective_coordination_number": 3.47, "oxygen_bond_angstrom": 1.947, "share_of_its_oxygens_on_Si": 0.5, "share_of_its_oxygens_on_Hf": 0.88}, "Na": {"effective_coordination_number": 4.38, "oxygen_bond_angstrom": 2.382, "share_of_its_oxygens_on_Si": 0.75, "share_of_its_oxygens_on_Hf": 0.54}}, "Si_O_Si_bridges": 39, "oxygens_on_one_Si": 18, "O_O_bonds": 0}, "structure_from_the_learned_potentials": {"cell_angstrom": [10.5, 10.5, 29.0], "elements": "Si O O Si Si Si Si O O Si Si O Si O O O O O O Si O O Si O O O O Si O Si O Si O O O O O O Si O O O Si O Si O Si Si O Si O Si Si O O Si O O O O O O O Si O Si O O O O O O O O O O Hf O O O O O O Hf Hf O Hf Hf Hf Hf O Hf O O Hf Hf Hf O O O O O O Hf Hf O O O O O O O Hf O O Hf O O O O O Hf O Hf O O O O O O O Hf O Hf O Hf Hf O O O Hf O Hf Hf O Na Li Na Na O Na O O Na Li Na", "tags": "111001111100101010001101100110101000101010111000011100101001101101110101111211211211111112111211211121221121112122111221211122121221121121112211111111111111", "positions_angstrom": [[4.191, 0.074, 13.253], [3.374, 5.287, 10.266], [2.688, 7.819, 10.46], [3.596, 3.694, 6.711], [5.059, 10.08, 8.531], [0.329, 3.152, 12.719], [8.434, 9.058, 13.075], [3.557, 9.345, 12.375], [2.418, 10.36, 17.133], [3.038, 9.343, 10.86], [6.963, 6.134, 8.298], [6.933, 4.547, 8.589], [0.155, 0.193, 11.302], [4.485, 0.013, 5.321], [2.963, 6.454, 12.677], [4.47, 0.942, 7.835], [3.012, 0.969, 13.861], [0.477, 1.61, 7.978], [4.698, 9.013, 7.383], [1.615, 8.083, 7.17], [9.689, 6.266, 11.817], [10.257, 5.918, 9.426], [4.222, 6.594, 6.664], [8.691, 4.012, 10.415], [9.611, 2.275, 18.802], [10.227, 4.294, 7.32], [6.672, 10.283, 8.698], [0.63, 5.972, 15.892], [4.621, 3.538, 12.606], [5.058, 1.201, 6.318], [1.656, 3.271, 13.621], [3.952, 9.093, 5.92], [9.906, 0.033, 9.82], [4.401, 7.62, 5.383], [2.312, 8.982, 5.961], [0.42, 6.954, 7.098], [9.444, 3.742, 13.349], [8.428, 6.353, 7.596], [3.04, 3.881, 9.569], [5.656, 6.439, 7.406], [1.665, 10.222, 10.902], [4.059, 3.789, 8.259], [4.842, 2.505, 11.425], [3.546, 2.6, 10.438], [7.452, 3.381, 9.585], [4.502, 2.638, 5.867], [7.608, 0.792, 7.799], [0.862, 3.185, 7.795], [8.03, 2.126, 8.67], [6.717, 7.025, 11.351], [9.83, 9.567, 12.192], [9.925, 5.049, 10.796], [9.959, 5.845, 7.837], [2.048, 3.235, 6.695], [7.204, 5.89, 12.336], [10.395, 0.1, 8.232], [7.122, 6.954, 9.719], [1.39, 3.783, 9.222], [3.802, 5.15, 6.063], [4.265, 9.852, 9.9], [4.991, 0.978, 12.044], [8.996, 0.065, 7.37], [0.597, 4.143, 11.441], [3.53, 6.588, 11.229], [0.916, 9.347, 7.971], [6.958, 2.854, 17.645], [6.291, 2.737, 10.583], [7.435, 8.508, 11.795], [6.688, 1.162, 6.483], [7.783, 10.215, 13.95], [2.917, 7.122, 7.579], [5.096, 7.11, 11.292], [4.004, 10.5, 19.612], [3.573, 7.765, 20.136], [6.689, 1.875, 18.929], [6.811, 0.242, 23.679], [9.0, 5.733, 13.754], [7.315, 5.425, 14.844], [8.741, 6.018, 22.039], [10.321, 5.44, 18.762], [7.619, 1.926, 16.463], [10.005, 3.978, 21.298], [1.621, 3.268, 18.856], [7.455, 5.645, 16.753], [5.999, 10.136, 18.715], [5.436, 2.103, 14.675], [3.606, 2.912, 14.359], [5.14, 6.976, 19.083], [0.293, 2.303, 20.378], [5.338, 5.818, 22.549], [9.172, 7.552, 19.892], [5.646, 2.296, 20.778], [1.033, 8.325, 19.169], [3.651, 9.41, 22.507], [3.06, 1.552, 18.008], [10.385, 5.92, 20.674], [7.677, 7.596, 21.333], [4.149, 2.61, 19.421], [4.949, 0.765, 17.203], [0.8, 7.402, 16.575], [6.723, 4.82, 23.523], [0.584, 6.06, 14.268], [0.443, 7.519, 21.803], [5.571, 9.861, 22.489], [9.918, 8.186, 17.851], [6.559, 8.409, 19.677], [7.485, 2.685, 21.589], [6.166, 6.138, 20.708], [8.26, 7.382, 17.065], [4.624, 8.626, 17.952], [2.063, 2.481, 21.424], [7.256, 10.033, 17.121], [2.815, 0.553, 21.252], [6.136, 7.889, 22.659], [5.551, 6.212, 17.215], [3.92, 4.666, 16.929], [3.753, 5.353, 18.872], [6.456, 0.274, 20.872], [4.697, 4.105, 21.526], [3.88, 4.887, 14.959], [3.584, 6.55, 23.051], [2.979, 4.118, 20.351], [9.443, 9.973, 18.933], [6.156, 0.531, 15.6], [8.62, 9.276, 21.95], [9.964, 0.81, 21.394], [8.072, 4.052, 17.864], [8.976, 2.405, 23.628], [9.889, 9.67, 16.406], [1.912, 5.644, 21.016], [4.531, 1.296, 22.075], [10.445, 3.791, 17.574], [8.876, 7.815, 13.978], [8.253, 0.934, 22.51], [0.015, 2.035, 16.471], [10.26, 9.276, 20.717], [8.377, 4.061, 22.724], [3.21, 2.784, 16.428], [1.665, 0.715, 19.494], [5.699, 3.693, 17.114], [2.534, 7.677, 21.807], [1.53, 9.608, 21.555], [9.203, 0.774, 17.352], [2.758, 9.153, 18.619], [9.651, 5.202, 16.069], [9.338, 8.003, 10.198], [2.174, 5.212, 13.698], [1.02, 7.663, 12.85], [6.723, 3.678, 13.571], [0.103, 1.605, 12.066], [6.909, 0.221, 11.17], [1.636, 4.895, 16.588], [5.111, 9.829, 14.333], [1.189, 0.411, 15.331], [8.325, 8.804, 15.698], [4.824, 6.793, 14.083]]}, "structure_after_r2SCAN": {"cell_angstrom": [10.5, 10.5, 29.0], "elements": "Si O O Si Si Si Si O O Si Si O Si O O O O O O Si O O Si O O O O Si O Si O Si O O O O O O Si O O O Si O Si O Si Si O Si O Si Si O O Si O O O O O O O Si O Si O O O O O O O O O O Hf O O O O O O Hf Hf O Hf Hf Hf Hf O Hf O O Hf Hf Hf O O O O O O Hf Hf O O O O O O O Hf O O Hf O O O O O Hf O Hf O O O O O O O Hf O Hf O Hf Hf O O O Hf O Hf Hf O Na Li Na Na O Na O O Na Li Na", "tags": "111001111100101010001101100110101000101010111000011100101001101101110101111211211211111112111211211121221121112122111221211122121221121121112211111111111111", "positions_angstrom": [[4.155, 0.086, 13.275], [3.363, 5.369, 10.16], [2.632, 7.865, 10.483], [3.596, 3.694, 6.711], [5.059, 10.08, 8.531], [0.282, 3.142, 12.711], [8.477, 9.1, 12.949], [3.528, 9.369, 12.376], [2.165, 10.345, 17.2], [3.032, 9.385, 10.862], [6.963, 6.134, 8.298], [6.933, 4.547, 8.589], [0.187, 0.187, 11.286], [4.485, 0.013, 5.321], [2.993, 6.352, 12.627], [4.47, 0.942, 7.835], [2.942, 0.93, 13.899], [0.477, 1.61, 7.978], [4.698, 9.013, 7.383], [1.615, 8.083, 7.17], [9.65, 6.248, 11.814], [10.256, 5.912, 9.425], [4.222, 6.594, 6.664], [8.677, 4.009, 10.407], [9.414, 2.269, 18.838], [10.227, 4.294, 7.32], [6.672, 10.283, 8.698], [0.474, 5.984, 15.913], [4.681, 3.577, 12.712], [5.058, 1.201, 6.318], [1.592, 3.254, 13.624], [3.952, 9.093, 5.92], [9.916, 0.036, 9.812], [4.401, 7.62, 5.383], [2.312, 8.982, 5.961], [0.42, 6.954, 7.098], [9.393, 3.735, 13.336], [8.428, 6.353, 7.596], [3.042, 3.916, 9.574], [5.656, 6.439, 7.406], [1.711, 10.332, 10.829], [4.059, 3.789, 8.259], [4.86, 2.576, 11.505], [3.561, 2.7, 10.512], [7.437, 3.375, 9.59], [4.502, 2.638, 5.867], [7.608, 0.792, 7.799], [0.862, 3.185, 7.795], [8.03, 2.126, 8.67], [6.697, 7.121, 11.288], [9.982, 9.454, 12.138], [9.901, 5.043, 10.796], [9.959, 5.845, 7.837], [2.048, 3.235, 6.695], [7.162, 6.002, 12.304], [10.395, 0.1, 8.232], [7.121, 6.982, 9.676], [1.39, 3.783, 9.222], [3.802, 5.15, 6.063], [4.262, 9.851, 9.89], [4.934, 1.026, 12.08], [8.996, 0.065, 7.37], [0.563, 4.125, 11.43], [3.517, 6.624, 11.187], [0.916, 9.347, 7.971], [6.762, 2.848, 17.696], [6.282, 2.748, 10.592], [7.498, 8.553, 11.648], [6.688, 1.162, 6.483], [7.869, 10.43, 13.537], [2.917, 7.122, 7.579], [5.076, 7.17, 11.189], [3.761, 10.422, 19.667], [3.37, 7.708, 20.178], [6.497, 1.884, 18.983], [6.6, 0.219, 23.725], [8.875, 5.75, 13.726], [7.207, 5.244, 14.791], [8.53, 5.996, 22.085], [10.113, 5.42, 18.801], [7.39, 1.902, 16.488], [9.794, 3.955, 21.344], [1.424, 3.25, 18.882], [7.263, 5.616, 16.707], [5.773, 10.101, 18.856], [5.309, 2.068, 14.782], [3.518, 2.884, 14.429], [4.94, 6.922, 19.13], [0.071, 2.281, 20.439], [5.128, 5.796, 22.595], [8.956, 7.532, 19.924], [5.424, 2.306, 20.847], [0.82, 8.299, 19.209], [3.44, 9.387, 22.553], [2.766, 1.55, 18.088], [10.171, 5.897, 20.729], [7.467, 7.574, 21.379], [3.908, 2.532, 19.503], [4.662, 0.736, 17.346], [0.624, 7.404, 16.621], [6.512, 4.797, 23.569], [0.472, 6.089, 14.285], [0.232, 7.497, 21.849], [5.36, 9.838, 22.535], [9.706, 8.161, 17.898], [6.337, 8.378, 19.741], [7.274, 2.662, 21.635], [5.954, 6.101, 20.747], [8.086, 7.34, 17.013], [4.432, 8.576, 17.997], [1.852, 2.459, 21.47], [7.027, 10.027, 17.225], [2.604, 0.531, 21.297], [5.926, 7.866, 22.705], [5.392, 6.144, 17.272], [3.73, 4.648, 16.974], [3.565, 5.303, 18.925], [6.246, 0.251, 20.918], [4.486, 4.083, 21.572], [3.701, 4.843, 15.011], [3.374, 6.527, 23.097], [2.76, 4.092, 20.411], [9.246, 9.95, 18.973], [5.828, 0.493, 15.832], [8.409, 9.253, 21.996], [9.753, 0.787, 21.44], [7.886, 4.045, 17.84], [8.765, 2.383, 23.674], [9.654, 9.656, 16.443], [1.701, 5.622, 21.062], [4.32, 1.273, 22.121], [10.251, 3.79, 17.615], [8.724, 7.859, 13.942], [8.042, 0.912, 22.556], [-0.209, 2.029, 16.499], [10.054, 9.259, 20.774], [8.166, 4.038, 22.77], [3.017, 2.752, 16.464], [1.422, 0.72, 19.566], [5.478, 3.631, 17.164], [2.324, 7.655, 21.853], [1.319, 9.586, 21.601], [8.994, 0.751, 17.414], [2.562, 9.089, 18.633], [9.506, 5.197, 16.064], [9.376, 7.994, 10.222], [2.131, 5.244, 13.775], [1.159, 7.682, 12.923], [7.368, 2.831, 14.182], [0.052, 1.594, 12.053], [6.923, 0.316, 11.386], [1.466, 4.907, 16.634], [5.104, 9.853, 14.337], [0.99, 0.399, 15.362], [8.177, 8.733, 15.676], [5.21, 5.64, 13.549]]}, "run_times": ["melt and quench of 2 cells with the learned potential PET-MAD, 64 runs (156 atoms): 2,071 to 7,393 s each on 4 vCPUs (AMD EPYC, Intel Xeon).", "r²SCAN relaxation, 126 runs (156 atoms): 105 to 1,042 s each on 16 vCPUs (AMD EPYC, Intel Xeon).", "HSE06 single point, 4 runs (156 atoms): 309 to 415 s each on 16 vCPUs (AMD EPYC)."]}